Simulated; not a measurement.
{"formula": "C8H24AsGaSi2", "space_group": "P-1", "property": "orbital make-up of the electronic states", "method": {"name": "r²SCAN+rVV10, with Löwdin's projections of the states", "program": "our DFT code", "known_error": "In our tests on 61 crystals, our DFT code and VASP agreed within 0.05 eV on a centre and 1 point on a share nine times in ten, but another choice of orbitals often changes a share by 10 to 60% of itself, and typically moves a centre by 0.1 eV, or by 0.3 for an early metal's d and 0.7 for a metal's p."}, "notes": ["Our DFT code projects the states on free atoms' orbitals, made orthogonal by Löwdin's method, and our own script averages over energy, so counts and shares are approximate.", "A shell's centre is the mean energy of the middle 80% of its filled states, over all its element's atoms, and its marks are the means around their 10% and 90% points. Its count includes its share of the bonds, so a formally empty shell has one too.", "The shares of the highest filled and the lowest empty state are means over any states that are degenerate with them. Those within 0.3 eV can differ, since a flatter band nearby can outweigh that state.", "The remaining notes are on the crystal's structure and ground state.", "In a crystal of molecules, the gap in r²SCAN+rVV10 was typically 35 to 45% narrower than by G₀W₀ in our tests."], "caution": "Some of these results are doubtful; see the notes after them.", "structure": {"cell": {"a": 8.982, "b": 9.226, "c": 9.559, "alpha": 78.93, "beta": 81.56, "gamma": 66.11}, "sites": [["Ga", "2i", 0.0443, 0.1503, 0.0681], ["Si", "2i", 0.1934, 0.1223, 0.6566], ["Si", "2i", 0.2603, 0.6827, 0.2467], ["C", "2i", 0.1254, 0.1579, 0.4726], ["C", "2i", 0.1291, 0.6638, 0.8546], ["C", "2i", 0.249, 0.2918, 0.6758], ["C", "2i", 0.2741, 0.125, 0.0671], ["C", "2i", 0.2342, 0.4873, 0.2858], ["C", "2i", 0.3175, 0.7245, 0.4111], ["C", "2i", 0.3729, 0.9274, 0.6869], ["C", "2i", 0.4249, 0.6776, 0.1014], ["As", "2i", 0.0165, 0.8874, 0.1687], ["H", "2i", 0.0265, 0.2757, 0.4534], ["H", "2i", 0.0825, 0.0686, 0.454], ["H", "2i", 0.1432, 0.4056, 0.6678], ["H", "2i", 0.0989, 0.6558, 0.7506], ["H", "2i", 0.138, 0.5528, 0.9255], ["H", "2i", 0.1509, 0.4834, 0.3806], ["H", "2i", 0.2254, 0.1581, 0.392], ["H", "2i", 0.1858, 0.466, 0.1967], ["H", "2i", 0.224, 0.7354, 0.4999], ["H", "2i", 0.2982, 0.2739, 0.7784], ["H", "2i", 0.2811, 0.2428, 0.0504], ["H", "2i", 0.2485, 0.6712, 0.8411], ["H", "2i", 0.3228, 0.0618, 0.1698], ["H", "2i", 0.3414, 0.303, 0.5909], ["H", "2i", 0.34, 0.8348, 0.3891], ["H", "2i", 0.3537, 0.0585, -0.0164], ["H", "2i", 0.346, 0.8284, 0.6667], ["H", "2i", 0.3516, 0.3878, 0.3059], ["H", "2i", 0.4095, 0.9007, 0.7961], ["H", "2i", 0.4017, 0.6488, 0.0034], ["H", "2i", 0.4379, 0.7926, 0.0765], ["H", "2i", 0.4304, 0.6265, 0.4459], ["H", "2i", 0.4778, 0.9319, 0.6143], ["H", "2i", 0.4582, 0.4134, 0.8639]], "relaxed_in": "r²SCAN+rVV10", "starting_structure": "a calculated one from the Materials Project"}, "values": {"filled_shells": {"Ga 4s": {"electrons_per_atom": 0.9, "centre_eV": -5.55, "lower_mark_eV": -11.7, "upper_mark_eV": -3.7}, "Ga 4p": {"electrons_per_atom": 1.6, "centre_eV": null, "lower_mark_eV": null, "upper_mark_eV": -0.2}, "Si 3p": {"electrons_per_atom": 2.0, "centre_eV": null, "lower_mark_eV": null, "upper_mark_eV": -1.3}, "C 2p": {"electrons_per_atom": 3.7, "centre_eV": -4.17, "lower_mark_eV": -5.8, "upper_mark_eV": -1.8}, "As 4s": {"electrons_per_atom": 1.4, "centre_eV": -9.73, "lower_mark_eV": -11.2, "upper_mark_eV": -4.9}, "As 4p": {"electrons_per_atom": 3.8, "centre_eV": -1.58, "lower_mark_eV": -5.8, "upper_mark_eV": -0.2}, "H 1s": {"electrons_per_atom": 0.6, "centre_eV": -4.73, "lower_mark_eV": -8.5, "upper_mark_eV": -3.2}}, "shares_within_0.3_eV_of_the_valence_band_top_percent": {"As 4p": 48, "C 2p": 28, "Ga 4p": 14, "H 1s": 5, "Si 3p": 1, "the rest": 5}, "shares_within_0.3_eV_of_the_conduction_band_bottom_percent": {"H 1s": 18, "Ga 4p": 14, "Ga 4s": 13, "Si 3p": 10, "As 4p": 8, "C 2p": 6, "As 4s": 1, "the rest": 30}, "shares_of_the_highest_filled_state_percent": {"As 4p": 47, "C 2p": 30, "Ga 4p": 15, "H 1s": 4, "the rest": 4}, "shares_of_the_lowest_empty_state_percent": {"H 1s": 43, "Ga 4s": 4, "As 4s": 2, "C 2p": 1, "the rest": 49}}, "ground_state": {"method": "r²SCAN+rVV10", "program": "our DFT code", "energy_above_hull_meV_per_atom": 69, "magnetic_order": "none"}, "notes_on_the_results": {"notes": ["Part of Ga 4p lies far down, among the s bands, which pull its lower mark down to −11.2 eV, and can pull its centre too, which comes out at −3.12 eV, so neither is given as a value.", "Part of Si 3p lies far down, among the s bands, which pull its lower mark down to −12.3 eV, and can pull its centre too, which comes out at −4.49 eV, so neither is given as a value.", "Energies are from the valence-band top, and states are counted down to −12 eV, or −17 for Ga 4s, Ga 4p, Si 3p, C 2p, As 4s and As 4p. A shell may have gaps between its marks, so its centre is a mean and needn't be a level. Weight in a distant band can pull a mark far out, and the centre too.", "The rest of the states lies in shells that aren't named, such as most elements' outer s, or in no orbital, as between the atoms. At the lowest empty state it is so large that the named shells are a poor description."]}, "run_times": {"this_property": ["Our DFT code, r²SCAN+rVV10 single point with density of states (72 atoms, 3×3×3 k-mesh, 294-point k-mesh for the density of states): 2.3 min on 16 vCPUs (AMD EPYC)."]}}